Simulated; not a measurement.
{"formula": "CaMg2N2", "space_group": "P-3m1", "property": "point defect", "of": {"defect": "S on N's site"}, "method": {"name": "HSE06 supercell at one k-point, with the atoms held where r²SCAN left them after a search in PBEsol, and corrected for its size", "program": "VASP 6.6.1, with our DFT code for the band gap and the permittivities, and pydefect 0.10.1 for the correction"}, "notes": ["Charges from +1 to −1 were calculated, in a supercell of 90 atoms whose images lie 10.6 Å apart. There, at one mean-value k-point, away from Γ, VASP relaxed ten defect structures with PBEsol, and then, with r²SCAN, the best at each charge that the defect held. A relaxation stops, often at its first step in the second functional, once it is predicted to gain under 4 meV more in the first or 8 meV in the second, and that gain is counted. One that runs out of steps may have up to 50 meV left. The size correction (after Kumagai and Oba) uses a static permittivity of 13 to 21 by axis.", "Only the nearest neighbours are listed, so longer bonds may be left out.", "The remaining notes are on the crystal's structure and ground state.", "The gap in r²SCAN is typically 20 to 30% too narrow, by our tests."], "caution": "Some of these results are doubtful; see the notes after them.", "structure": {"cell": {"a": 3.53, "c": 6.056}, "sites": [["Ca", "1a", 0, 0, 0], ["Mg", "2d", "1/3", "2/3", 0.3598], ["N", "2d", "1/3", "2/3", 0.7331]], "relaxed_in": "r²SCAN", "starting_structure": "a calculated one from the Materials Project"}, "values": {"host_band_gap_eV": 3.25, "stable_charges": [1, 0], "further_charges_may_be_stable": true, "transition_levels": [{"charges": "+1/0", "above_valence_band_eV": 3.24, "below_conduction_band_eV": 0.01, "kind": "shallow donor"}]}, "ground_state": {"method": "r²SCAN", "program": "our DFT code", "energy_above_hull_meV_per_atom": 0, "magnetic_order": "none"}, "notes_on_the_results": {"notes": ["VASP then ran HSE06 on two of the defect's structures and on the perfect cell, with the atoms held. Those are the states that were stable in r²SCAN or might become so, and the hybrid hasn't tested any other charge. The valence-band top is the perfect cell's highest level, moved by r²SCAN's step from its k-point to the true top, and the gap of 3.3 eV is HSE06's by our DFT code.", "As the Fermi level rises through the gap, the defect's charge goes from +1 to 0. (+1/0) is shallow: no deeper state of its electron was found, and a hydrogen-like model with a calculated band mass of 0.25 free-electron masses binds it by roughly 0.015 eV. No negative state was found to be stable in the gap.", "Counting from the valence-band top, the study from r²SCAN's energies, in the same gap, has (+1/0) shallow, about 0.015 eV from the conduction-band bottom by a hydrogen-like model.", "At a charge of +1, it has 4 Mg at 2.41 to 2.46 Å and 3 Ca at 2.71 Å, where N had 4 Mg at 2.11 to 2.26 Å and 3 Ca at 2.60 Å.", "In HSE06 some of the charge is in a band at a charge of 0, so that state is left out.", "At a charge of −1 the extra electrons spread widely from each of the search's usual starting structures that settled in PBEsol, whose conduction band lies too low. So four distorted starting structures were relaxed again at a k-point where that band lies 0.25 eV higher. None gave a settled structure with those electrons localised in the gap. A DX centre isn't ruled out.", "These further numbers aren't settled. A state at a charge of 0 isn't counted, since some of the charge is in a band. If it is counted, then by HSE06's own states, at +1 and 0, (+1/0) lies 0.27 eV inside the conduction band. The energy of so spread an electron depends on the cell. At its one k-point, the perfect crystal's lowest empty level lies 0.59 eV above the conduction-band bottom, and the electron gains up to 0.11 eV by exchange with itself.", "A shallow level's depth isn't the hybrid's own, since the model takes its mass and permittivity from the study in r²SCAN. HSE06 often makes so wide a gap too narrow, by a few tenths of an eV or, in the widest, by over 2 eV, so levels may lie further from one edge or both than is given, and one just inside the true gap may be missed."], "on_the_method": {"known_error": "Twenty donors' levels were 0.13 eV from measured ones on average, but the eight deeper than 0.1 eV were 0.3 off and the worst 1.2."}}, "run_times": {"this_property": ["Our DFT code, r²SCAN single point (5 atoms, 196 k-points): 4 s on 4 vCPUs (AMD EPYC).", "Our DFT code, HSE06 single point with band energies (5 atoms, 196 k-points, bands at 2 k-points): 14 s on 16 vCPUs (AMD EPYC).", "Our DFT code, r²SCAN single point with band energies (5 atoms, 320 k-points, bands at 4 k-points): 5 s on 4 vCPUs (AMD EPYC).", "Our DFT code, r²SCAN DFPT Γ-point phonons, permittivity and Born charges with their ground state (5 atoms, 288 k-points, further k-points of its own for the field's response): 13 s on 16 vCPUs (AMD EPYC).", "pydefect, finite-size charge corrections, 11 runs: 2 to 3 s each on 4 vCPUs (AMD EPYC), summing to 30 s.", "Its runs, timed or not, include those on the perfect crystal, and the semilocal search for the defect's structures."]}}